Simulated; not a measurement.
{"formula": "BiAlO3", "space_group": "R3c", "property": "Seebeck coefficient against doping and temperature", "of": {"carriers": "electrons"}, "method": {"name": "Boltzmann equation at a constant relaxation time, on r²SCAN's bands with spin–orbit coupling", "program": "The DFT code and BoltzTraP2 26.3.1"}, "notes": ["BoltzTraP2 interpolated the bands from 309 k-points that symmetry leaves distinct, and misses further points near the edges by about 1 meV.", "Each mass is that of one parabolic band with as many electrons and the same conductivity or Seebeck coefficient.", "The values without an axis are for grains of all orientations side by side.", "While one sign of carrier conducts, the coefficient depends on how the relaxation time changes with energy, and not on its length. The second set of values has scattering in proportion to the density of states, which in doped crystals missed measurements by more, nearly always falling short, and sometimes had the wrong sign.", "The highest power factor is sought among the dopings of 10¹⁷ to 10²¹ per cm³ that give the coefficient the carriers' own sign, and leave the Fermi level within 0.5 eV of the gap.", "Doping only moves the Fermi level in the static crystal's bands, which is crude at 10²¹ per cm³. Phonon drag and polarons are left out, and whether the crystal can be so doped or so heated isn't calculated.", "The remaining notes are on the crystal's structure and ground state.", "The measured crystal that matches it was made under high pressure, and may be only metastable at normal pressure.", "A real form can lie above another if it is made at high pressure or temperature. DFT can also misrank two forms, as r²SCAN puts rutile above anatase, and hcp Co above bcc.", "With spin–orbit coupling a gap in r²SCAN is usually too narrow, so it needn't be nearer the real one than the gap without."], "caution": "Some of these results are doubtful; see the notes after them.", "structure": {"cell": {"a": 5.373, "c": 13.358}, "sites": [["Bi", "6a", 0, 0, 0], ["Al", "6a", 0, 0, 0.2241], ["O", "18b", 0.1352, 0.3445, 0.295]], "relaxed_in": "r²SCAN", "starting_structure": "a measured one from the Crystallography Open Database"}, "values": {"net_doping_per_cm3": [1e+18, 1e+19, 1e+20, 1e+21], "seebeck_coefficient_microvolt_per_K": {"300 K": [-498, -302, -124, -31], "600 K": [-586, -388, -199, -63], "900 K": [-639, -441, -248, -92]}, "seebeck_coefficient_with_scattering_by_density_of_states_microvolt_per_K": {"300 K": [-457, -261, -88, -9], "600 K": [-536, -339, -152, -22], "900 K": [-584, -386, -194, -37]}, "seebeck_coefficient_by_axis_microvolt_per_K": {"a": {"300 K": [-497, -300, -124, -32], "600 K": [-585, -388, -199, -64], "900 K": [-640, -442, -249, -94]}, "c": {"300 K": [-502, -305, -125, -30], "600 K": [-587, -389, -199, -60], "900 K": [-638, -440, -247, -87]}}, "conductivity_over_relaxation_time_1e18_per_ohm_m_s": {"300 K": [0.054, 0.54, 5.5, 45], "600 K": [0.053, 0.53, 5.2, 44], "900 K": [0.05, 0.5, 5.0, 41]}, "conductivity_over_relaxation_time_by_axis_1e18_per_ohm_m_s": {"a": {"300 K": [0.056, 0.56, 5.5, 46], "600 K": [0.054, 0.54, 5.3, 45], "900 K": [0.051, 0.51, 5.0, 42]}, "c": {"300 K": [0.052, 0.52, 5.3, 43], "600 K": [0.051, 0.51, 5.1, 42], "900 K": [0.049, 0.49, 4.8, 39]}}, "fermi_level_above_the_conduction_band_bottom_eV": {"300 K": [-0.09, -0.02, 0.06, 0.32], "600 K": [-0.23, -0.1, 0.04, 0.31], "900 K": [-0.39, -0.21, -0.01, 0.29]}, "conductivity_mass_in_electron_masses": {"300 K": [0.52, 0.52, 0.52, 0.63], "600 K": [0.53, 0.53, 0.54, 0.64], "900 K": [0.56, 0.56, 0.57, 0.68]}, "seebeck_mass_in_electron_masses": {"300 K": [1.0, 1.0, 1.0, 1.0], "600 K": [1.0, 1.0, 1.0, 1.1], "900 K": [1.0, 1.0, 1.0, 1.1]}, "highest_power_factor_over_relaxation_time_1e10_W_per_m_K2_s": {"300 K": 8.4, "600 K": 23, "900 K": 39}, "doping_at_that_power_factor_per_cm3": {"300 K": 9e+19, "600 K": 2e+20, "900 K": 4e+20}, "seebeck_coefficient_at_that_power_factor_microvolt_per_K": {"300 K": -134, "600 K": -138, "900 K": -143}, "gap_of_these_bands_eV": 3.02}, "ground_state": {"method": "r²SCAN", "program": "dft", "energy_above_hull_meV_per_atom": 53, "magnetic_order": "none"}, "notes_on_the_results": {"notes": ["The bands have a gap of 3.02 eV, against a gap of 3.45 eV without spin–orbit coupling.", "Within 0.3 eV of their bottom, the conduction bands have minima at the zone-boundary point k = (0, 0.5, 1) (3 valleys). Here k is in the reciprocal axes of the conventional cell. Valleys with a barrier of under 15 meV between them count as one.", "The remaining notes are on the crystal's structure and ground state.", "Another structure of this formula, one built by analogy with a form of BiGaO₃, in space group Pcca, lies 7 meV per atom below the crystal.", "Without spin–orbit coupling, a wide gap in r²SCAN of an oxide of Bi is typically within about 10% of the measured edge of absorption."], "on_the_method": {"known_error": "In our only tests with gaps over 1 eV in r²SCAN, on three oxides and TiCoSb, whose gaps reach 2.2 eV, it fell short of all 14 measured coefficients, typically by a third."}}, "run_times": {"this_property": ["r²SCAN+SOC single point with band energies, 3 runs (10 atoms, 108 k-points): from 7 s (bands at 44 k-points) to 23 s (bands at 193 k-points) on 16 vCPUs (AMD EPYC), summing to 42 s.", "BoltzTraP2, band interpolation and Boltzmann transport (10 atoms, 16 bands, 309 irreducible k-points): 10 s on 4 vCPUs (AMD EPYC).", "BoltzTraP2, band interpolation and search for valleys (10 atoms, 16 bands, 309 irreducible k-points): 4 s on 4 vCPUs (AMD EPYC).", "Together these used 12 vCPU-minutes."]}}